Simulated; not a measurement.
{"formula": "Ga2O3", "space_group": "C2/m", "property": "a dopant's or impurity's charge states, levels and formation energy", "of": {"defect": "Pt on Ga's site", "site": ["Ga", "4i", 0.3413, 0, 0.1856]}, "series": ["Guests on Ga's site in Ga2O3 (C2/m)", "Pt on Ga's site in different crystals"], "results": {"r²SCAN": {"method": {"name": "r²SCAN supercell at one k-point, searched from several starting structures in PBEsol, corrected for its size, and set against HSE06's band edges, with the energies of the states that are stable or nearly so from a larger supercell of 160 atoms", "program": "VASP 6.6.1 for the supercells and the alignment of the band edges, and our DFT code for the host's permittivities, gap in HSE06 and competing phases, with our own scripts for the search, the relaxations and the size correction", "known_error": "As it's run here, against 33 measured levels of 4d and 5d metals on a site (21 in Si or Ge), this method was 0.18 eV off on average, or 14% of the gap (35% at worst), and mostly too high, where guessing mid-gap is 26% off. Any that it didn't find in the gap (5) count as at its edge. That passed our mark. The tests of the method as it's run here weren't blind: the calculation, and our rules for which values count, were refined after results on those cases had been seen, though nothing was fitted to them. Formation energies were checked only for 8 interstitial 3d metals in Si, and were 0.43 eV (16%) from measured ones on average, and mostly too low.", "formation_energies": "They are VASP's, all lowered by 0.12 eV, which is our DFT code's difference from it on single points at a charge of +1, each with its own elements. That is because VASP's PAW files here are lighter."}, "values": {"host_band_gap_in_HSE06_eV": 4.2, "stable_charges": [2, 1, 0], "further_charges_may_be_stable": true, "transition_levels": [{"charges": "+2/+1", "above_valence_band_eV": 0.55, "below_conduction_band_eV": 3.64}, {"charges": "+1/0", "above_valence_band_eV": null, "below_conduction_band_eV": null}], "formation_energy_with_fermi_level_at_valence_band_top_eV": {"+2": -2.53, "+1": -1.98, "0": null, "-1": 5.72}, "formation_energy_with_fermi_level_in_mid_gap_eV": 0.12, "growth_for_these_energies": {"favours_the_defect": "most", "chemical_potentials_from_elements_at_0_K_eV": {"Pt": 0.0, "Ga": -3.57}, "in_equilibrium_with": ["O₂ gas at 1000 K and 1 bar", "elemental Pt"]}, "unpaired_electrons": {"+2": 1, "+1": 0, "0": 1}}, "bader_charges": {"method": "Bader's partition of r²SCAN's density in our DFT code, on VASP's structures and spins, in units of e. They are usually much smaller than formal charges.", "by_the_cell's_charge": {"+2": {"guest": 1.8, "atom_that_it_replaces": 2.03, "nearest_neighbours": [{"element": "O", "count": 6, "mean_charge": -1.12, "in_the_perfect_crystal": -1.33}]}, "+1": {"guest": 1.66, "atom_that_it_replaces": 2.03, "nearest_neighbours": [{"element": "O", "count": 6, "mean_charge": -1.17, "in_the_perfect_crystal": -1.33}]}}}, "second_code": {"method": "Our DFT code repeated the stable states in r²SCAN as single points on VASP's structures and spins, with its own PAW files and its own energies of the elements. It then searched each for a lower electronic state, with the spin free and the atoms held. The structures, the band edges, any change in a larger supercell and any hydrogen-like estimate are taken from the first calculation, so those aren't checked. For a localised carrier only the closed shell at its structure was repeated, since its energy is taken from that.", "levels_above_valence_band": {"(+2/+1)": {"VASP_eV": 0.55, "dft_eV": 0.58, "difference_as_percent_of_the_gap": 0.7}}, "formation_energy_from_the_elements_in_mid_gap": {"VASP_eV": 3.81, "dft_eV": 3.69, "difference_as_percent": -3.1}, "search_by_charge": {"+2": "It found no state more than 0.05 eV lower.", "+1": "It found no state more than 0.05 eV lower."}}, "g0w0": {"method": "Our DFT code ran G₀W₀ from r²SCAN, without spin–orbit coupling, on the host's own cell, with a k-mesh of 5×3×5, and on the defect's closed shells, with the supercell's 80 sites and one k-point. A closed shell's quasiparticle gives the level with the atoms held, and our own code corrects that for the cell's size, taking its charge as a point. VASP's energy of the relaxation that follows is added where an electron leaves, and subtracted where one arrives. A level that takes several electrons at once is the mean of its steps. These levels weren't converged in the cell's size or checked against measurements, and a d or f level can depend strongly on the functional from which G₀W₀ starts.", "host's_gap_eV": 4.91, "levels": {"(+2/+1)": {"r²SCAN's_level_as_percent_of_HSE06's_gap": 13, "G₀W₀'s_level_above_its_valence_band_eV": 0.22, "as_percent_of_its_gap": 4, "steps": [{"from_charge": 1, "to_charge": 2, "G₀W₀'s_level_with_the_atoms_held_eV": -0.14, "r²SCAN's_relaxation_energy_eV": 0.32, "change_in_a_larger_supercell_eV": 0.04}]}}}}, "HSE06": {"method": {"name": "HSE06 supercell at one k-point, with the atoms relaxed from where r²SCAN left them after a search in PBEsol, and also from where the other hybrid did, and corrected for its size, with r²SCAN's changes of energy in a larger supercell of 160 atoms", "program": "Our DFT code, after the semilocal runs in VASP 6.6.1, with our own scripts for the search, the relaxations and the size correction", "known_error": "As it's run here, against 33 measured levels of 4d and 5d metals on a site (21 in Si or Ge), this method was 0.12 eV off on average, or 10% of the gap (32% at worst), and mostly too high, where guessing mid-gap is 26% off. Any that it didn't find in the gap (6) count as at its edge. That passed our mark. The tests of the method as it's run here weren't blind: the calculation, and our rules for which values count, were refined after results on those cases had been seen, though nothing was fitted to them."}, "values": {"host_band_gap_eV": 4.21, "stable_charges": [2, 1, 0, -1], "further_charges_may_be_stable": true, "transition_levels": [{"charges": "+2/+1", "above_valence_band_eV": 0.09, "below_conduction_band_eV": 4.11}, {"charges": "+1/0", "above_valence_band_eV": 3.53, "below_conduction_band_eV": 0.68}, {"charges": "0/-1", "above_valence_band_eV": 4.03, "below_conduction_band_eV": 0.17}], "capture_of_a_carrier": {"charge_before": 0, "captures": "hole", "zero_phonon_line_eV": 3.53, "relaxation_energy_eV": 1.55, "mean_phonon_energy_meV": 58, "huang_rhys_factor": 26.8, "classical_barrier_to_nonradiative_capture_eV": 0.63, "emission_peak_if_radiative_eV": 1.98, "emission_width_at_300_K_eV": 0.78}}}, "DD-RSH-CAM": {"method": {"name": "DD-RSH-CAM supercell at one k-point, with the atoms relaxed from where r²SCAN left them after a search in PBEsol, and corrected for its size, with r²SCAN's changes of energy in a larger supercell of 160 atoms", "program": "Our DFT code, after the semilocal runs in VASP 6.6.1, with our own scripts for the search, the relaxations and the size correction", "known_error": "As it's run here, against 31 measured levels of 4d and 5d metals on a site (21 in Si or Ge), this method was 0.17 eV off on average, or 13% of the gap (32% at worst), and mostly too high, where guessing mid-gap is 25% off. Any that it didn't find in the gap (6) count as at its edge. That passed our mark. It gave no value for 2 more. The tests of the method as it's run here weren't blind: the calculation, and our rules for which values count, were refined after results on those cases had been seen, though nothing was fitted to them."}, "values": {"host_band_gap_eV": 5.72, "stable_charges": [3, 2, 1, 0, -1], "further_charges_may_be_stable": true, "transition_levels": [{"charges": "+3/+2", "above_valence_band_eV": 0.53, "below_conduction_band_eV": 5.19}, {"charges": "+2/+1", "above_valence_band_eV": 0.96, "below_conduction_band_eV": 4.77}, {"charges": "+1/0", "above_valence_band_eV": 4.35, "below_conduction_band_eV": 1.38}, {"charges": "0/-1", "above_valence_band_eV": 5.03, "below_conduction_band_eV": 0.69}], "capture_of_a_carrier": {"charge_before": 0, "captures": "hole", "zero_phonon_line_eV": 4.35, "relaxation_energy_eV": 1.69, "mean_phonon_energy_meV": 59, "huang_rhys_factor": 28.5, "classical_barrier_to_nonradiative_capture_eV": 1.04, "emission_peak_if_radiative_eV": 2.65, "emission_width_at_300_K_eV": 0.83}}}}, "agreement": "The functionals r²SCAN, HSE06 and DD-RSH-CAM agree that this defect can turn positive (a donor level), but not on whether it can also turn negative (an acceptor level): in r²SCAN it is stable at a charge of +2, +1 and 0; in HSE06 at +2, +1, 0 and −1; in DD-RSH-CAM at +3, +2, +1, 0 and −1. A level counts here however deep it is, and needn't dope the crystal. Further charges may be stable in each. Of the levels that can be compared, (+2/+1) differs most: r²SCAN, HSE06 and DD-RSH-CAM put it 13%, 2% and 17% of the way up their gaps, and differ by 15% of the gap. Levels that aren't settled in r²SCAN are left out of this comparison, and may differ more. These results aren't independent: the hybrids start from r²SCAN's structures and spins, or from each other's, and try no other charge, and r²SCAN takes HSE06's band edges. At a charge of +3 their spins differ, with a net moment of 0 μB in r²SCAN, 2 μB in HSE06 and 2 μB in DD-RSH-CAM.", "formation_energy_from_the_elements_in_mid_gap": {"about": "The guest comes from its element at 0 K, and any atom that it replaces returns to its own, so no compound limits their chemical potentials. The Fermi level is in the middle of HSE06's gap, and each method has its own lowest charge there. The elements have r²SCAN's structures and magnetic orders in each method, but for weak moments and moves worth under 0.05 eV, and any change that r²SCAN found in a larger supercell is added in each. Unless it's noted otherwise, the r²SCAN and rev-vdW-DF2 values are VASP's, shifted by our DFT code's difference from it on single points in r²SCAN. The HSE06 value comes from the same code and supercells as its levels, with no dispersion forces. The rev-vdW-DF2 value comes from single points in VASP on r²SCAN's structures and spins, at each charge within 0.5 eV of the lowest in r²SCAN. HSE06's and rev-vdW-DF2's formation energies haven't been checked against measurements. HSE06's value rests on elemental Pt, and a hybrid is poorly suited to a metal with partly filled d bands.", "r²SCAN": {"program": "VASP, shifted towards our DFT code", "charge": 1, "energy_eV": 3.69}, "HSE06": {"program": "our DFT code", "charge": 1, "energy_eV": 3.54, "by_charge_with_fermi_level_at_valence_band_top_eV": {"+2": 1.34, "+1": 1.44, "0": 4.96, "−1": 9.0}}, "rev-vdW-DF2": {"program": "VASP, shifted towards our DFT code", "charge": 1, "energy_eV": 3.52}, "agreement": {"on_the_sign": "they agree", "spread_eV": 0.17, "spread_as_percent_of_the_mean_size": 5}}, "explaining_quantities": {"about": "These are for the first supercell, and the charges that came out stable, except those whose energy is only an estimate. Each functional relaxes from the last one's structure, and stops once it's predicted to gain under 8 meV more (16 in r²SCAN, after its first step), so distances may be a few hundredths of an Å off its own minimum, or still the last one's. One k-point can split bonds that should be equal, by as much as 6% for a soft centre in a narrow gap, and so a splitting of that size doesn't show a real distortion. A guest's move off its site may be false too. Orbitals are Kohn–Sham ones at the supercell's one k-point, which misses the band edges, and count from that functional's own valence-band top with no correction for the cell's charge, so they aren't transition levels. The nearest atoms needn't all be bonded.", "host_band_edges_on_r²SCAN's_structure_with_the_mean_potentials_aligned": {"r²SCAN": {"valence_band_top_eV": 0.0, "conduction_band_bottom_eV": 3.0}, "HSE06": {"valence_band_top_eV": -0.86, "conduction_band_bottom_eV": 3.34}}, "host_static_permittivity_in_r²SCAN_principal_values": [10.1, 10.5, 12.4], "r²SCAN": {"moments_and_shares": "within VASP's atomic spheres", "nearest_atoms_of_the_replaced_atom_Å": {"O": [1.94, 1.95, 1.95, 2.01, 2.07, 2.07]}, "by_charge": {"+2": {"nearest_atoms_Å": {"O": [1.96, 2.0, 2.0, 2.0, 2.02, 2.02]}, "guest_off_its_site_Å": 0.08, "largest_move_of_a_host_atom_Å": 0.08, "the_cell's_moment_μB": 1, "moment_on_the_guest_μB": 0.27, "highest_filled_orbital": {"eV": -0.12, "percent_on_the_guest": 2}, "lowest_empty_orbital": {"eV": 0.04, "percent_on_the_guest": 30}}, "+1": {"nearest_atoms_Å": {"O": [2.01, 2.01, 2.02, 2.02, 2.03, 2.04]}, "guest_off_its_site_Å": 0.09, "largest_move_of_a_host_atom_Å": 0.08, "the_cell's_moment_μB": 0, "highest_filled_orbital": {"eV": 0.19, "percent_on_the_guest": 36}, "lowest_empty_orbital": {"eV": 3.27, "percent_on_the_guest": 56}}, "0": {"is_settled": false, "nearest_atoms_Å": {"O": [2.02, 2.02, 2.03, 2.07, 2.23, 2.28]}, "guest_off_its_site_Å": 0.06, "largest_move_of_a_host_atom_Å": 0.28, "percent_of_the_trapped_carrier_on_the_guest": 54}}}, "HSE06": {"moments_and_shares": "Hirshfeld's and Voronoi's, in our DFT code", "nearest_atoms_of_the_replaced_atom_Å": {"O": [1.94, 1.94, 1.94, 2.01, 2.08, 2.08]}, "by_charge": {"+2": {"nearest_atoms_Å": {"O": [1.93, 1.97, 1.97, 1.97, 2.01, 2.01]}, "guest_off_its_site_Å": 0.06, "largest_move_of_a_host_atom_Å": 0.1, "the_cell's_moment_μB": 1, "moment_on_the_guest_μB": 0.36, "highest_filled_orbital": {"eV": -0.12, "percent_on_the_guest": 0}, "lowest_empty_orbital": {"eV": 0.95, "percent_on_the_guest": 33}}, "+1": {"nearest_atoms_Å": {"O": [1.99, 2.0, 2.0, 2.0, 2.03, 2.03]}, "guest_off_its_site_Å": 0.08, "largest_move_of_a_host_atom_Å": 0.06, "the_cell's_moment_μB": 0, "highest_filled_orbital": {"eV": 0.14, "percent_on_the_guest": 27}, "lowest_empty_orbital": {"eV": 4.81, "percent_on_the_guest": 47}}, "0": {"nearest_atoms_Å": {"O": [2.0, 2.01, 2.02, 2.05, 2.23, 2.29]}, "guest_off_its_site_Å": 0.06, "largest_move_of_a_host_atom_Å": 0.28, "the_cell's_moment_μB": 1, "moment_on_the_guest_μB": 0.62, "highest_filled_orbital": {"eV": 2.41, "percent_on_the_guest": 47}, "lowest_empty_orbital": {"eV": 5.03, "percent_on_the_guest": 20}}, "-1": {"nearest_atoms_Å": {"O": [2.01, 2.02, 2.03, 2.06, 2.61, 2.67]}, "guest_off_its_site_Å": 0.07, "largest_move_of_a_host_atom_Å": 0.79, "the_cell's_moment_μB": 0, "highest_filled_orbital": {"eV": 2.65, "percent_on_the_guest": 59}, "lowest_empty_orbital": {"eV": 5.16, "percent_on_the_guest": 2}}}}, "DD-RSH-CAM": {"moments_and_shares": "Hirshfeld's and Voronoi's, in our DFT code", "nearest_atoms_of_the_replaced_atom_Å": {"O": [1.94, 1.94, 1.94, 2.01, 2.08, 2.08]}, "by_charge": {"+3": {"nearest_atoms_Å": {"O": [1.93, 1.96, 1.97, 1.97, 1.99, 2.01]}, "guest_off_its_site_Å": 0.09, "largest_move_of_a_host_atom_Å": 0.26, "the_cell's_moment_μB": 2, "moment_on_the_guest_μB": 0.17, "highest_filled_orbital": {"eV": -0.16, "percent_on_the_guest": 1}, "lowest_empty_orbital": {"eV": 3.35, "percent_on_the_guest": 5}}, "+2": {"nearest_atoms_Å": {"O": [1.94, 1.96, 1.98, 1.97, 2.01, 2.0]}, "guest_off_its_site_Å": 0.08, "largest_move_of_a_host_atom_Å": 0.19, "the_cell's_moment_μB": 1, "moment_on_the_guest_μB": 0.12, "highest_filled_orbital": {"eV": -0.11, "percent_on_the_guest": 1}, "lowest_empty_orbital": {"eV": 3.39, "percent_on_the_guest": 11}}, "+1": {"nearest_atoms_Å": {"O": [1.98, 1.98, 1.98, 1.98, 2.01, 2.01]}, "guest_off_its_site_Å": 0.08, "largest_move_of_a_host_atom_Å": 0.06, "the_cell's_moment_μB": 0, "highest_filled_orbital": {"eV": 0.07, "percent_on_the_guest": 23}, "lowest_empty_orbital": {"eV": 6.54, "percent_on_the_guest": 12}}, "0": {"nearest_atoms_Å": {"O": [2.0, 2.01, 2.01, 2.04, 2.23, 2.29]}, "guest_off_its_site_Å": 0.07, "largest_move_of_a_host_atom_Å": 0.29, "the_cell's_moment_μB": 1, "moment_on_the_guest_μB": 0.65, "highest_filled_orbital": {"eV": 2.27, "percent_on_the_guest": 44}, "lowest_empty_orbital": {"eV": 6.64, "percent_on_the_guest": 6}}, "-1": {"nearest_atoms_Å": {"O": [2.0, 2.02, 2.03, 2.06, 2.6, 2.65]}, "guest_off_its_site_Å": 0.06, "largest_move_of_a_host_atom_Å": 0.76, "the_cell's_moment_μB": 0, "highest_filled_orbital": {"eV": 2.85, "percent_on_the_guest": 59}, "lowest_empty_orbital": {"eV": 6.72, "percent_on_the_guest": 2}}}}}, "structure": {"host": {"relaxed_in": "r²SCAN", "relaxed_by": "our DFT code", "cell": {"a": 12.256, "b": 3.04, "c": 5.809, "beta": 103.81}, "sites": [["Ga", "4i", 0.0905, 0, 0.2948], ["Ga", "4i", 0.3413, 0, 0.1856], ["O", "4i", 0.1642, 0, 0.6091], ["O", "4i", 0.1733, 0, 0.0635], ["O", "4i", 0.4963, 0, 0.7562]], "starting_structure": "a measured one from the Crystallography Open Database"}, "defect_in_r²SCAN": {"supercell_vectors_Å": [[7.517, 1.52, -5.638], [-6.128, 7.599, -0.002], [4.74, 7.599, 5.643]], "the_16_nearest_atoms_from_the_guest_by_charge_Å": {"+2": [["O", 1.91, 0.0, 0.44], ["O", -0.37, 1.52, 1.23], ["O", -1.91, 0.0, -0.59], ["O", -0.37, -1.53, 1.23], ["O", 0.14, 1.53, -1.31], ["O", 0.15, -1.53, -1.31], ["Ga", -0.03, 3.11, 0.07], ["Ga", -0.03, -3.12, 0.06], ["Ga", -1.78, 1.56, -2.06], ["Ga", -1.79, -1.56, -2.07], ["O", 2.46, 0.0, -2.27], ["Ga", -3.3, 0.0, 0.73], ["Ga", 2.94, 1.58, 0.7], ["Ga", 2.94, -1.58, 0.71], ["Ga", 1.5, 1.51, -2.66], ["Ga", 0.1, 1.52, 3.05]], "+1": [["O", -1.92, -0.01, -0.59], ["O", 1.96, -0.01, 0.49], ["O", -0.36, 1.54, 1.25], ["O", -0.36, -1.55, 1.24], ["O", 0.16, 1.54, -1.31], ["O", 0.16, -1.55, -1.31], ["Ga", 0.0, 3.09, 0.09], ["Ga", 0.0, -3.1, 0.09], ["Ga", -1.76, 1.55, -2.04], ["Ga", -1.76, -1.55, -2.04], ["Ga", -3.26, -0.01, 0.74], ["O", 2.49, -0.01, -2.29], ["Ga", 2.93, 1.55, 0.72], ["Ga", 1.52, 1.51, -2.64], ["Ga", 0.13, 1.51, 3.05], ["Ga", 2.94, -1.56, 0.73]], "0, not settled": [["O", 1.96, 0.0, 0.48], ["O", -1.91, 0.02, -0.65], ["O", -0.37, 1.59, 1.2], ["O", 0.16, -1.57, -1.33], ["O", -0.51, -1.73, 1.31], ["O", 0.15, 1.74, -1.46], ["Ga", -0.01, -3.1, 0.08], ["Ga", -1.74, -1.53, -2.05], ["Ga", 0.01, 3.1, 0.02], ["Ga", -1.72, 1.57, -2.07], ["Ga", -3.23, 0.01, 0.7], ["Ga", 0.12, 1.51, 2.98], ["Ga", 2.93, 1.55, 0.69], ["Ga", 2.93, -1.54, 0.7], ["O", 2.47, 0.03, -2.31], ["Ga", 0.11, -1.55, 3.01]]}}}, "notes": {"on all the methods": ["Charges from +3 to −1 were calculated, in a supercell of 80 atoms whose images lie 9.5 Å apart. There, at one mean-value k-point, away from Γ, VASP relaxed 86 defect structures with PBEsol, and then, with r²SCAN, the best at each charge that the defect held. A relaxation stops, often at its first step in the second functional, once it is predicted to gain under 4 meV more in the first or 8 meV in the second (16 after its first step), and that gain is counted. One that runs out of steps may have up to 50 meV left. The size correction (after Kumagai and Oba) uses a static permittivity of 10.1 to 12.5 by axis. Of the structures in PBEsol, 8 began from random distortions on the reported site, at charges of +2 and +1. Where PBEsol left other forms near the best there, the lowest few were relaxed in r²SCAN too. Last, two in PBEsol began from the best structure of a nearby charge. That stage found no clearly lower state that is counted. Each of two sites of Ga had its own search through the charges. The numbers here are for the site Ga2, on which the defect costs least in r²SCAN, to within 0.05 eV, at a charge of 0.", "The levels on the other site are only for information, and are from r²SCAN's energies in the first supercell, counted from HSE06's valence-band top. On Ga1 it costs 2.43 eV more in mid-gap, and has (+3/+2) at 0.37 eV; (+2/+1) at 1.13 eV; (+1/0) at 2.48 eV; (0/−1) at 3.63 eV; (−1/−2) at 4.02 eV; (−2/−3) at 4.04 eV.", "Only the nearest neighbours are listed, so longer bonds may be left out.", "An element's sites are numbered in the order in which the structure lists them.", "Every value leaves out spin–orbit coupling, which in r²SCAN hardly changes the host's gap. It is strong in the 5d shell of Pt, so any level or spin that involves that shell is less sure.", "The host was relaxed with its symmetry kept. On a coarser k-mesh that both codes took, VASP's gap with the supercell's PAW files differs from our DFT code's in HSE06 by −0.022 eV (−0.5%), and in DD-RSH-CAM by −0.020 eV (−0.4%).", "DD-RSH-CAM's share of exact exchange comes from the electronic permittivity in r²SCAN, and wasn't made self-consistent. Fitted to the screening in the random-phase approximation on r²SCAN's bands, its inverse range is 1.48 Å⁻¹.", "The search can still miss a lower structure. In 91 settled defects of a random sample, twelve further random starting structures at each charge that they held lowered the least energy at some Fermi level by over 0.1 eV in 11, in r²SCAN's first supercell. The median of those falls was 0.4 eV (17% of the gap), and the largest 1.9 eV. Counting unstable charges too, 27 of 424 states fell by over 0.1 eV. This record's values include no such further random structures.", "To scale any error here, 0.1 eV is 2.4% of this crystal's gap in HSE06. The tests and other runs of ours that the methods' notes cite mostly used earlier builds of the programs."], "on r²SCAN": ["At a charge of +3, HSE06's search found another spin lower, by up to 0.46 eV. That may not have been run or counted in r²SCAN, so its energy there may be too high, and a level wrong or missing.", "Aligned by the mean electrostatic potential, HSE06's valence-band top lies 0.86 eV below r²SCAN's, and its conduction-band bottom 0.34 eV above r²SCAN's, whose gap is 3.00 eV with the supercell's settings. Unless it is said below, a deep level stays put while those edges move, so its depth changes by that edge's shift.", "With r²SCAN, VASP also relaxed the states that are stable or nearly so in a larger supercell, of 160 atoms whose images lie 12.2 Å apart, and corrected them likewise. That changed their energies by −0.06 eV at +2, −0.02 eV at +1 and −0.01 eV at 0 with the electron trapped. The results include those changes, while the structures and the relaxation that follows a capture are the first cell's. Any other charge takes the change of the nearest one that was repeated without a trapped carrier. Counting from the valence-band top, the first cell alone gave (+2/+1) at 0.51 eV; (+1/0) at 2.95 eV. Not all of that is settled.", "It isn't known whether the defect can turn negative.", "At a charge of +1, it has 6 O at 2.01 to 2.04 Å, where Ga had 6 O at 1.94 to 2.08 Å. At a charge of +2, with one unpaired electron and 49% of the atoms' spin on one Pt and one O, it has 6 O at 1.96 to 2.02 Å, where Ga had 6 O at 1.94 to 2.08 Å. At a charge of 0 the defect has the localised electron. 54% of its orbital is on one Pt, with 30% in all on two O nearby. The Pt's 6 bonds to O, of 2.01 to 2.04 Å, lengthen by between 0.00 and 0.25 Å.", "At a charge of −1 it or the atoms near it can rearrange, but the best such structure that was found misses being stable by 0.55 eV where it comes nearest: it has 4 O at 2.01 to 2.07 Å, where Ga had 6 O at 1.94 to 2.08 Å (of which 2 O are now 2.59 to 2.75 Å away), and one O atom has moved 0.9 Å away from the defect's site.", "The following capture's numbers are only for information, and aren't settled, since the energy of one of its two charges isn't. At a charge of 0 the defect can capture a hole from the valence-band top, which frees 2.96 eV. The atoms then move, by 2.0 amu^½ Å in mass-weighted distance, and give 1.28 eV to phonons, so the emission peaks at 1.68 eV. Of that relaxation, 0.33 eV is the correction for the cell's size, mostly for the ions' polarisation beyond it. The motion and its forces are only those within the cell. By the forces that set off that motion, the phonons' mean energy is 57 meV, and so the Huang–Rhys factor is 22. That makes the band 0.63 eV wide at half its height in the cold, and 0.71 eV at 300 K. The two states' parabolas cross 0.55 eV up, which is the classical barrier to capture without light. Any error in HSE06's gap passes into these energies.", "Where Pt has a partly filled d or f shell, its levels are less sure, since r²SCAN misplaces such a shell.", "At a charge of 0 the electron settles deeply on Pt, whose empty levels r²SCAN may put far too low, so that charge's energy and levels aren't settled.", "These numbers aren't settled, and are only for information. With the Fermi level at the valence-band top, the formation energy came out at 0.97 eV at a charge of 0. A localised carrier's energy is from an orbital of the distorted cell without it, and moves with its band edge from r²SCAN to HSE06. Counted from the valence-band top, the runs put the level (+1/0) at 2.96 eV.", "With the Fermi level at the valence-band top, the formation energy is −0.91 eV at a charge of +3. By these runs that charge is never stable, and in a larger cell the defect may not keep it.", "O₂ is taken as no richer than at 1000 K and 1 bar, and all else is at 0 K. With the Fermi level less than 1.98 eV above the valence-band top its energy is below zero, so it would form until it had pushed the Fermi level back.", "The level (+2/+1) lies inside r²SCAN's own valence band, and would leave the gap if it moved with that edge to HSE06's. By this method, the last hole at a charge of +2 is bound hardly more deeply, if at all, than one that traps itself in the perfect crystal, which gains 0.68 eV with its self-interaction avoided. So it may belong or pass to the host, and that charge may not be stable. HSE06 often makes so wide a gap too narrow, by a few tenths of an eV or, in the widest, by over 2 eV, so levels may lie further from one edge or both than is given, and one just inside the true gap may be missed. The edges' error also passes into the formation energies of charged states, and of those with a shallow or localised carrier.", "The chemical potentials rest on energies at 0 K in r²SCAN, by our DFT code, of the elements, the host and any competing phases, each relaxed within its symmetry and searched for lower magnetic states in small cells. Those phases were picked from lists of known and predicted crystals by earlier calculations and learned potentials' estimates, so one may have been missed. Unmeasured cells that seem to be only the host with a little of the guest weren't counted."], "on HSE06": ["Our DFT code then relaxed the perfect cell and seven of the defect's structures in HSE06, on the same lattice. The perfect cell's atoms moved by up to 0.02 Å, which gained 0.03 eV, and the defect's structures were given the same moves beforehand. The valence-band top and the gap of 4.21 eV are HSE06's by our DFT code for the crystal's own cell, whose atoms were relaxed likewise, but on a k-mesh and with its symmetry kept. That widened the gap by 0.01 eV.", "At each structure's end our DFT code searched for a lower electronic state, with the net spin free. The atoms were held in that search, so it can miss a state that is lower only once they have moved. At a charge of +3 the state that counts is that search's, with two unpaired electrons, and lies 0.46 eV below the state with no net spin from which the search began, which is part of its gain on relaxing.", "At a charge of +3 the defect was also relaxed from the structure and spin that it has in DD-RSH-CAM, which gave no clearly lower state that it holds tightly.", "With r²SCAN, VASP also relaxed the states that are stable or nearly so in a larger supercell, of 160 atoms whose images lie 12.2 Å apart, and corrected them likewise. That changed their energies by −0.06 eV at +2, −0.02 eV at +1 and −0.01 eV at 0. HSE06 wasn't run in that cell, and its energies at those charges are given the same changes. Any other charge takes the change of the nearest one that was repeated without a trapped carrier. Where its own electron is spread and not trapped, that state takes the change of the one without it.", "As the Fermi level rises through the gap, the defect's charge goes from +2 to +1, then 0, then −1. (+2/+1) lies 0.09 eV above the valence-band top and 4.11 eV below the conduction-band bottom. (+1/0) lies 3.53 eV above the valence-band top and 0.68 eV below the conduction-band bottom. (0/−1) lies 4.03 eV above the valence-band top and 0.17 eV below the conduction-band bottom.", "Counting from the valence-band top, the study from r²SCAN's energies, in HSE06's gap of 4.20 eV on r²SCAN's structure, has (+2/+1) at 0.55 eV; (+1/0) at 2.96 eV. That study's energy at a charge of 0 isn't plain r²SCAN's, whose self-interaction tends to spread a carrier. The trapped electron's energy is taken from its orbital, as calculated in the same structure without that carrier. Not all of that study's levels are settled.", "At a charge of +1, it has 6 O at 1.99 to 2.03 Å, where Ga had 6 O at 1.94 to 2.08 Å. At a charge of +2, with one unpaired electron and 70% of the atoms' spin on one Pt and one O, it has 6 O at 1.93 to 2.01 Å, where Ga had 6 O at 1.94 to 2.08 Å. At a charge of 0, with one unpaired electron and 62% of the atoms' spin on one Pt, it has 6 O at 2.00 to 2.29 Å, where Ga had 6 O at 1.94 to 2.08 Å. At a charge of −1, it has 4 O at 2.01 to 2.06 Å, where Ga had 6 O at 1.94 to 2.08 Å (of which 2 O are now 2.61 to 2.67 Å away), and one O atom has moved 0.8 Å away from the defect's site.", "The defect's own relaxation in HSE06 gained 0.60 eV at +3, 0.10 eV at +2, 0.05 eV at +1, 0.01 eV at 0 and 0.11 eV at −1. With self-interaction taken out, the study in r²SCAN traps an electron 1.24 eV from the conduction-band bottom, at a charge of 0. Methods can differ by half an eV or more on such a carrier, even on one structure.", "At a charge of 0 the defect can capture a hole from the valence-band top, which frees 3.53 eV. The atoms then move, by 2.1 amu^½ Å in mass-weighted distance, and give 1.55 eV to phonons, so the emission peaks at 1.98 eV. Of that relaxation, 0.35 eV is the correction for the cell's size, mostly for the ions' polarisation beyond it. The motion and its forces are only those within the cell. By the forces that set off that motion, the phonons' mean energy is 58 meV, and so the Huang–Rhys factor is 27. That makes the band 0.70 eV wide at half its height in the cold, and 0.78 eV at 300 K. The two states' parabolas cross 0.63 eV up, which is the classical barrier to capture without light. Any error in HSE06's gap passes into these energies. Stiff modes rule the phonons' mean energy, so the Huang–Rhys factor is a lower bound. This isn't the light of a transition within Pt's own d or f shells, which wasn't calculated. This hybrid's light, as it's calculated here, wasn't checked against measurement.", "Where Pt has a partly filled d or f shell, its levels are less sure, since its starting structures and spins come from semilocal functionals, and a hybrid too can misplace such a shell. That near the valence-band top, and at so high a charge, (+2/+1) may not lie in the gap at all, given the error of the correction for the cell's size.", "No starting structure put a second electron into the first one's distortion, so a state with two may lie lower than any here, which would deepen its level or add one.", "In the study in r²SCAN, the last hole at a charge of +2 is bound hardly more deeply, if at all, than one that traps itself in the perfect crystal, which gains 0.68 eV with its self-interaction avoided. So it may belong or pass to the host, and that charge may not be stable. HSE06 often makes so wide a gap too narrow, by a few tenths of an eV or, in the widest, by over 2 eV, so levels may lie further from one edge or both than is given, and one just inside the true gap may be missed.", "The search can miss holes that are trapped on separate anions, and the hybrid was given a further start for them only where its notes say so, on one choice of atoms. So a state with several holes may lie lower than any here, by some tenths of an eV or more, which would move or add levels on the valence band's side."], "on DD-RSH-CAM": ["Our DFT code then relaxed the perfect cell and six of the defect's structures in DD-RSH-CAM, on the same lattice. The perfect cell's atoms moved by up to 0.06 Å, which gained 0.18 eV, and the defect's structures were given the same moves beforehand. The valence-band top and the gap of 5.72 eV are DD-RSH-CAM's by our DFT code for the crystal's own cell, whose atoms were relaxed likewise, but on a k-mesh and with its symmetry kept. That widened the gap by 0.04 eV. DD-RSH-CAM's share of exact exchange falls from 100% at short range to 26% at long range, which is the inverse of the crystal's electronic permittivity, and is half way between at 0.3 Å.", "At each structure's end our DFT code searched for a lower electronic state, with the net spin free. The atoms were held in that search, so it can miss a state that is lower only once they have moved. At a charge of +3 the state that counts is that search's, with two unpaired electrons, and lies 1.56 eV below the state with no net spin from which the search began, which is part of its gain on relaxing.", "With r²SCAN, VASP also relaxed the states that are stable or nearly so in a larger supercell, of 160 atoms whose images lie 12.2 Å apart, and corrected them likewise. That changed their energies by −0.06 eV at +2, −0.02 eV at +1 and −0.01 eV at 0. DD-RSH-CAM wasn't run in that cell, and its energies at those charges are given the same changes. Any other charge takes the change of the nearest one that was repeated without a trapped carrier. Where its own electron is spread and not trapped, that state takes the change of the one without it.", "As the Fermi level rises through the gap, the defect's charge goes from +3 to +2, then +1, then 0, then −1. (+3/+2) lies 0.53 eV above the valence-band top and 5.19 eV below the conduction-band bottom. (+2/+1) lies 0.96 eV above the valence-band top and 4.77 eV below the conduction-band bottom. (+1/0) lies 4.35 eV above the valence-band top and 1.38 eV below the conduction-band bottom. (0/−1) lies 5.03 eV above the valence-band top and 0.69 eV below the conduction-band bottom.", "Counting from the valence-band top, the study from r²SCAN's energies, in HSE06's gap of 4.2 eV, has (+2/+1) at 0.55 eV; (+1/0) at 2.96 eV. That puts (+2/+1) 3.64 eV and (+1/0) 1.24 eV below HSE06's conduction-band bottom. That study's energy at a charge of 0 isn't plain r²SCAN's, whose self-interaction tends to spread a carrier. The trapped electron's energy is taken from its orbital, as calculated in the same structure without that carrier. Not all of that study's levels are settled.", "At a charge of +1, it has 6 O at 1.98 to 2.01 Å, where Ga had 6 O at 1.93 to 2.08 Å. At a charge of +2, with one unpaired electron and 76% of the atoms' spin on one O, it has 6 O at 1.94 to 2.01 Å, where Ga had 6 O at 1.93 to 2.08 Å. At a charge of 0, with one unpaired electron and 65% of the atoms' spin on one Pt, it has 6 O at 2.00 to 2.29 Å, where Ga had 6 O at 1.93 to 2.08 Å. At a charge of +3, with two unpaired electrons and 81% of the atoms' spin on two O, it has 6 O at 1.93 to 2.01 Å, where Ga had 6 O at 1.93 to 2.08 Å. At a charge of −1, it has 4 O at 2.00 to 2.06 Å, where Ga had 6 O at 1.93 to 2.08 Å (of which 2 O are now 2.60 to 2.65 Å away), and one O atom has moved 0.8 Å away from the defect's site.", "The defect's own relaxation in DD-RSH-CAM gained 1.92 eV at +3, 0.30 eV at +2, 0.08 eV at +1, 0.06 eV at 0 and 0.19 eV at −1. With self-interaction taken out, the study in r²SCAN traps an electron 1.24 eV from the conduction-band bottom, at a charge of 0. Methods can differ by half an eV or more on such a carrier, even on one structure.", "At a charge of 0 the defect can capture a hole from the valence-band top, which frees 4.35 eV. The atoms then move, by 2.2 amu^½ Å in mass-weighted distance, and give 1.69 eV to phonons, so the emission peaks at 2.65 eV. Of that relaxation, 0.36 eV is the correction for the cell's size, mostly for the ions' polarisation beyond it. The motion and its forces are only those within the cell. By the forces that set off that motion, the phonons' mean energy is 59 meV, and so the Huang–Rhys factor is 28. That makes the band 0.75 eV wide at half its height in the cold, and 0.83 eV at 300 K. The two states' parabolas cross 1.0 eV up, which is the classical barrier to capture without light. Any error in DD-RSH-CAM's gap passes into these energies. Stiff modes rule the phonons' mean energy, so the Huang–Rhys factor is a lower bound. This isn't the light of a transition within Pt's own d or f shells, which wasn't calculated. This hybrid's light, as it's calculated here, wasn't checked against measurement.", "Where Pt has a partly filled d or f shell, its levels are less sure, since its starting structures and spins come from semilocal functionals, and a hybrid too can misplace such a shell.", "No starting structure put a second electron into the first one's distortion, so a state with two may lie lower than any here, which would deepen its level or add one.", "In the study in r²SCAN, the last hole at a charge of +3 and +2 is bound hardly more deeply, if at all, than one that traps itself in the perfect crystal, which gains 0.68 eV with its self-interaction avoided. So it may belong or pass to the host, and those charges may not be stable. In our tests on oxides of Zn, Cd or main-group metals, DD-RSH-CAM's gap was usually wider than the measured one, in nine of them by 0.7 eV on average. So this gap may be too wide, and levels may lie nearer one edge or both than is given.", "The search can miss holes that are trapped on separate anions, and the hybrid was given a further start for them only where its notes say so, on one choice of atoms. So a state with several holes may lie lower than any here, by some tenths of an eV or more, which would move or add levels on the valence band's side.", "No charge more positive than +3 was calculated, though it may reach one, so a level may be missing, and the formation energy too high."]}, "run_times": ["HSE06 single point, with a search for lower states, in our DFT code (80 atoms): 228 s on 8 vCPUs (AMD EPYC).", "HSE06 relaxation, with a search for lower states, in our DFT code (80 atoms): 163 s on 8 vCPUs (AMD EPYC).", "HSE06 band edges of the host in our DFT code (10 atoms): 18 s on 16 vCPUs (AMD EPYC).", "HSE06 relaxation of the host's own cell in our DFT code (10 atoms): 97 s on 8 vCPUs (Intel Xeon).", "HSE06 band edges of the host in our DFT code (10 atoms): 29 s on 8 vCPUs (AMD EPYC).", "HSE06 relaxation, with a search for lower states, in our DFT code, 6 runs (80 atoms): 18 to 42 s each on one H100.", "HSE06 relaxation, with a search for lower states, in our DFT code (80 atoms): 61 s on one H200.", "DD-RSH-CAM single point, with a search for lower states, in our DFT code (80 atoms): 378 s on 8 vCPUs (AMD EPYC).", "DD-RSH-CAM relaxation, with a search for lower states, in our DFT code (80 atoms): 300 s on 8 vCPUs (AMD EPYC).", "DD-RSH-CAM band edges of the host in our DFT code (10 atoms): 24 s on 16 vCPUs (AMD EPYC).", "DD-RSH-CAM relaxation of the host's own cell in our DFT code (10 atoms): 240 s on 8 vCPUs (Intel Xeon).", "DD-RSH-CAM band edges of the host in our DFT code (10 atoms): 210 s on 8 vCPUs (Intel Xeon).", "DD-RSH-CAM relaxation, with a search for lower states, in our DFT code, 2 runs (80 atoms): 31 to 69 s each on one H200.", "DD-RSH-CAM relaxation, with a search for lower states, in our DFT code, 4 runs (80 atoms): 31 to 44 s each on one H100.", "HSE06 single point, with a search for lower states, in our DFT code (80 atoms): 14 s on one H100.", "DD-RSH-CAM single point, with a search for lower states, in our DFT code (80 atoms): 15 s on one H100.", "HSE06 single point of a reference in our DFT code, 2 runs (1 to 4 atoms): 17 to 37 s each on 8 vCPUs (AMD EPYC).", "r²SCAN single point, with a search for lower states, in our DFT code, 4 runs (80 atoms): 41 to 111 s each on 8 vCPUs (AMD EPYC, Intel Xeon).", "r²SCAN single point of a reference in our DFT code, 2 runs (1 to 4 atoms): 3 to 5 s each on 8 vCPUs (AMD EPYC).", "G₀W₀ of the host in our DFT code (10 atoms): 20 s on 16 vCPUs (AMD EPYC).", "G₀W₀ of a doped supercell in our DFT code (80 atoms): 95 s on 16 vCPUs (AMD EPYC)."]}